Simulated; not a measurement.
{"material": "amorphous Si₆₃Ti₂₅B₁₂ oxide", "family": "silicate glasses and oxynitrides", "design": {"base": "Si", "second": "Ti", "second_percent": 25, "third": "B", "third_percent": 12, "fourth": null, "fourth_percent": 0, "nitrogen": 0}, "nominal_atomic_percent": {"B": 4.08, "O": 65.99, "Si": 21.43, "Ti": 8.5}, "method": "One cell of this glass, which learned potentials quenched from the melt and DFT then relaxed. One cell's values scatter about the glass's. Springs kept the hot anions from pairing. So fast a quench leaves more disorder than a real glass has, and the composition may really crystallise or unmix. VASP then calculated the cells in r²SCAN+rVV10 at one k-point, without spin. A cell counts as relaxed if no force is over 0.15 eV/Å. A learned potential proposes how the ions follow a strain or a field, and directions in which it slides are pinned. That can leave one cell's modulus a fifth too high. The moduli are Voigt's averages, an upper bound. Neighbours are counted within 1.32 times the cation's usual distance to its three nearest anions, and their means are over the cations. The mean bond length averages each kind of bond's median. The formation energy is from the elements' crystals and molecules, whose runs had their own cutoff and k-meshes, with no correction. The electrons' responses are plain r²SCAN's. The spectrum is of independent electrons on a finer mesh, with the empty bands raised by HSE06's shift. Tauc's line is fitted where α is 30,000 to 200,000 per cm, and no gap is given where it ends well below the cells' lowest transitions. The index is at 633 nm, from ε∞ in a finite field, with that spectrum's dispersion.", "check_against_measurements": {"summary": "Against measurements on dense films and bulk glasses of oxides and oxynitrides, this method's mean error, and its root-mean-square error in a change, were: density 1% low and 5% (45 cases); Young's modulus 18% low and 21% (29 cases); index 1% high and 3% (34 cases); dielectric constant κ 3% low and 37% (76 cases); Tauc gap 13% low and 23% (31 cases, and 1 with no value). Over amorphous materials of all sorts, they were 1% high and 2% for 50 bond lengths, and 1% high and 13% for 53 coordination numbers. No formation energy or thermal conductivity was compared.", "properties": {"density": {"bar": "met", "least_change_taken_as_resolved": "12%"}, "Young's modulus": {"bar": "missed, with an error in a change of 21% (23% among films), against a bar of 11% and 64% for predicting no change", "least_change_taken_as_resolved": "26%"}, "refractive index": {"bar": "missed, with an error in a change of 4.1% among films, against a bar of 3.5% and 19% for predicting no change", "least_change_taken_as_resolved": "7%"}, "dielectric constant κ": {"bar": "missed, with an error in a change of 37% (45% among films), against a bar of 15% and 90% for predicting no change", "least_change_taken_as_resolved": "57%"}, "Tauc gap": {"bar": "missed, with an error in a change of 23%, against a bar of 9% and 39% for predicting no change", "least_change_taken_as_resolved": "26%"}, "mean bond length": {"bar": "missed, with an error in a change of 2.7% among films, against a bar of 2% and 22% for predicting no change", "least_change_taken_as_resolved": "4%"}, "mean coordination number": {"bar": "missed, with an error in a change of 13% (15% among films), against a bar of 10% and 69% for predicting no change", "least_change_taken_as_resolved": "17%"}}}, "atoms_in_the_cell": {"B": 4, "O": 66, "Si": 21, "Ti": 9}, "density_g_per_cm3": 2.42, "youngs_modulus_gpa": 53.115, "mean_coordination": 4.059, "mean_bond_length_angstrom": 1.674, "formation_energy_ev_per_atom": -2.969, "bulk_modulus_gpa": 39.244, "shear_modulus_gpa": 20.839, "failures": [], "structure_from_the_learned_potential": {"cubic_cell_side_angstrom": 11.319, "positions_angstrom": {"B": [[1.158, 0.75, 7.324], [3.719, 3.367, 7.038], [7.654, 3.842, 4.363], [4.899, 4.346, 0.043]], "O": [[4.818, 7.403, 8.172], [3.325, 7.795, 10.708], [9.663, 2.229, 1.374], [2.862, 6.462, 6.684], [8.514, 4.028, 11.065], [4.461, 11.271, 5.201], [4.295, 7.94, 1.804], [9.47, 5.511, 8.984], [10.555, 5.563, 0.118], [10.738, 9.746, 8.014], [11.143, 0.864, 6.896], [1.852, 5.794, 0.423], [4.125, 2.674, 5.962], [7.047, 2.69, 8.75], [8.774, 9.784, 4.232], [0.324, 5.989, 4.699], [1.61, 1.556, 8.318], [8.466, 8.649, 1.909], [5.206, 6.69, 4.207], [6.461, 5.313, 8.389], [2.584, 5.692, 9.183], [3.237, 5.377, 2.981], [6.212, 1.36, 6.774], [6.18, 10.097, 6.927], [8.16, 6.58, 10.971], [8.587, 4.49, 3.79], [4.468, 10.04, 0.15], [7.899, 0.238, 8.481], [10.419, 0.829, 9.459], [1.967, 3.235, 1.707], [5.674, 3.708, 10.467], [5.875, 0.445, 10.022], [10.614, 3.351, 8.187], [2.29, 8.511, 8.108], [11.207, 4.311, 2.554], [2.475, 3.956, 7.11], [10.997, 3.071, 4.745], [8.376, 9.225, 10.723], [8.552, 0.053, 6.186], [9.267, 0.906, 3.601], [2.253, 2.873, 4.134], [4.352, 5.531, 11.107], [4.743, 3.724, 1.27], [10.504, 7.951, 3.484], [0.483, 5.643, 7.683], [6.738, 3.22, 4.919], [3.946, 8.834, 6.126], [7.322, 7.778, 8.782], [6.007, 8.018, 11.069], [5.049, 1.1, 1.051], [9.581, 10.904, 1.271], [0.549, 8.493, 5.68], [1.833, 10.981, 6.857], [1.99, 7.765, 3.655], [8.067, 1.487, 10.849], [7.913, 7.319, 4.068], [6.935, 10.657, 0.986], [6.014, 9.059, 4.614], [7.133, 2.71, 1.672], [6.687, 7.03, 6.337], [0.55, 3.248, 10.763], [6.822, 0.464, 4.339], [9.668, 4.972, 6.309], [4.553, 3.545, 8.12], [4.866, 2.389, 3.276], [0.275, 1.027, 2.532]], "Si": [[8.368, 9.895, 0.89], [10.354, 4.893, 7.761], [3.517, 7.814, 7.306], [2.073, 5.418, 7.664], [7.107, 0.086, 7.014], [5.104, 9.884, 5.677], [5.603, 11.17, 0.208], [8.319, 11.298, 4.501], [6.328, 6.863, 7.893], [7.171, 1.294, 9.546], [7.468, 7.904, 10.386], [5.931, 3.863, 8.853], [4.53, 8.423, 0.279], [9.21, 5.425, 10.587], [2.949, 6.221, 10.656], [8.951, 8.399, 3.431], [6.467, 7.498, 4.796], [0.533, 7.547, 4.348], [10.04, 0.857, 2.174], [5.572, 2.389, 1.823], [8.349, 2.682, 0.582]], "Ti": [[10.358, 4.693, 4.581], [0.701, 2.706, 3.218], [0.592, 4.534, 0.795], [3.286, 3.588, 2.878], [3.655, 7.059, 3.254], [0.21, 2.291, 9.29], [1.01, 9.382, 7.154], [5.367, 1.596, 5.132], [9.934, 0.023, 7.926]]}}, "structure_relaxed_by_dft": {"cubic_cell_side_angstrom": 11.33, "positions_angstrom": {"B": [[1.173, 0.761, 7.327], [3.725, 3.368, 7.046], [7.648, 3.844, 4.373], [4.9, 4.341, 0.039]], "O": [[4.814, 7.402, 8.18], [3.332, 7.796, 10.716], [9.669, 2.244, 1.373], [2.853, 6.477, 6.686], [8.498, 4.036, 11.078], [4.48, 11.281, 5.201], [4.302, 7.932, 1.804], [9.481, 5.502, 9.002], [10.553, 5.542, 0.14], [10.758, 9.789, 8.034], [11.156, 0.907, 6.916], [1.843, 5.792, 0.413], [4.134, 2.673, 5.967], [7.058, 2.69, 8.753], [8.774, 9.797, 4.237], [0.319, 5.992, 4.709], [1.642, 1.556, 8.331], [8.483, 8.665, 1.909], [5.21, 6.68, 4.209], [6.464, 5.313, 8.392], [2.573, 5.703, 9.185], [3.223, 5.396, 2.966], [6.227, 1.362, 6.768], [6.204, 10.104, 6.926], [8.172, 6.594, 10.981], [8.605, 4.464, 3.806], [4.472, 10.046, 0.158], [7.915, 0.248, 8.481], [10.414, 0.839, 9.486], [1.992, 3.233, 1.712], [5.681, 3.706, 10.474], [5.889, 0.426, 10.02], [10.647, 3.348, 8.21], [2.286, 8.528, 8.125], [11.231, 4.3, 2.563], [2.481, 3.964, 7.114], [11.023, 3.07, 4.769], [8.382, 9.24, 10.728], [8.57, 0.061, 6.184], [9.294, 0.907, 3.599], [2.271, 2.902, 4.157], [4.34, 5.519, 11.107], [4.753, 3.725, 1.272], [10.517, 7.968, 3.498], [0.475, 5.648, 7.683], [6.704, 3.255, 4.923], [3.954, 8.846, 6.144], [7.323, 7.782, 8.789], [6.013, 8.02, 11.082], [5.056, 1.109, 1.034], [9.59, 10.929, 1.264], [0.551, 8.494, 5.699], [1.825, 10.997, 6.835], [1.989, 7.775, 3.662], [8.063, 1.494, 10.861], [7.921, 7.329, 4.073], [6.941, 10.67, 0.985], [6.012, 9.061, 4.613], [7.139, 2.709, 1.686], [6.69, 7.038, 6.343], [0.563, 3.227, 10.784], [6.841, 0.495, 4.331], [9.667, 4.956, 6.327], [4.554, 3.541, 8.134], [4.862, 2.377, 3.276], [0.285, 1.053, 2.52]], "Si": [[8.379, 9.911, 0.887], [10.365, 4.888, 7.779], [3.511, 7.825, 7.32], [2.068, 5.425, 7.664], [7.125, 0.09, 7.013], [5.116, 9.889, 5.686], [5.607, 11.18, 0.203], [8.335, 11.319, 4.499], [6.328, 6.866, 7.901], [7.178, 1.292, 9.552], [7.473, 7.915, 10.395], [5.937, 3.861, 8.857], [4.534, 8.428, 0.278], [9.21, 5.426, 10.606], [2.946, 6.223, 10.658], [8.959, 8.412, 3.435], [6.47, 7.498, 4.798], [0.534, 7.554, 4.361], [10.057, 0.871, 2.166], [5.575, 2.388, 1.826], [8.348, 2.688, 0.584]], "Ti": [[10.368, 4.686, 4.606], [0.717, 2.717, 3.233], [0.594, 4.525, 0.792], [3.291, 3.603, 2.885], [3.658, 7.075, 3.262], [0.226, 2.272, 9.304], [1.008, 9.402, 7.166], [5.366, 1.592, 5.133], [9.954, 0.05, 7.934]]}}, "run_times": ["melt and quench on the learned potential PET-MAD-S 1.6 (with VASP's single points, to correct its pressure), 6 runs (97 to 103 atoms): 3,891 to 6,866 s each on 4 vCPUs (AMD EPYC, Intel Xeon).", "r²SCAN+rVV10 relaxation in VASP, 6 runs (97 to 103 atoms): 466 to 2,100 s each on 16 vCPUs (AMD EPYC).", "r²SCAN response to a field in VASP, 4 runs (97 to 103 atoms): 1,203 to 1,951 s each on 16 vCPUs (AMD EPYC).", "r²SCAN response to a field in VASP (again, by damped steps, as the Born charges had missed their sum rule), 4 runs (97 to 103 atoms): 1,900 to 4,005 s each on 16 vCPUs (AMD EPYC).", "r²SCAN+rVV10 force constants in VASP, 4 runs (97 to 103 atoms): 530 to 1,488 s each on 16 vCPUs (AMD EPYC).", "r²SCAN+rVV10 elastic constants in VASP, 6 runs (97 to 103 atoms): 1,151 to 1,487 s each on 16 vCPUs (AMD EPYC).", "HSE06 levels in VASP, 4 runs (97 to 103 atoms): 158 to 201 s each on 16 vCPUs (AMD EPYC, Intel Xeon).", "r²SCAN optical spectrum in VASP, 4 runs (97 to 103 atoms): 469 to 817 s each on 16 vCPUs (AMD EPYC)."]}